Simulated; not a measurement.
{"material": "P6₃/mmc V₂AlC(0001) on P2₁/m Nb₂Se₃(10-1)", "family": "joints between two conductors", "design": {"substrate": "Nb2Se3", "film": "V2AlC", "fit": 1}, "method": "One abrupt interface between two stoichiometric slabs in vacuum, at 0 K, with the film strained to the substrate. Indices are on the axes of each space group's standard setting. Each crystal was relaxed beforehand in r²SCAN+rVV10 in VASP. The learned potential PET-MAD ranked its faces and endings, and with D3 chose the arrangement, and but for magnetic metals and some other magnets set the film's thinning and inner displacements and each slab's far face, which DFT holds as they are. r²SCAN+rVV10 in our DFT code (PAW, 480 eV, dipole correction) relaxed up to 6 Å on each side of the interface, and the same atoms of each slab alone, for up to three pairs of endings. The values are those of the pair with the highest work of separation less the cost of its two cuts, which is the potential's less what the bare slabs gain in DFT.", "check_against_measurements": {"summary": "The works were compared with published values for 30 pairs. The 6 pairs of solid elements, whose values rest on estimated surface energies, were 0.27 J/m² off (root mean square), but the 24 of a metal on a carbide, nitride or boride, mostly measured as liquid drops and then raised by 28% (the median by which the solid metals' calculated surface energies exceed their liquids' measured surface tensions), were 1.3 J/m² too high on average, and their differences hardly beat predicting none (1.15 against 1.26 J/m²). The work functions of 41 faces, nearly all of elements, were 0.31 eV off, and 0.11 eV too low on average. Works between other compounds, and the distance, are unchecked. About a fifth of the library was added after this comparison: most of its magnets, ordered alloys and semimetals, every crystal of over 24 atoms, and those with Pr, Nd or a noble gas.", "properties": {"work of separation": {"bar": "missed, with an error in a change of 1.18 J/m², against a bar of 0.45 and 1.44 for predicting no change", "least_change_taken_as_resolved": "1.45 J/m²"}, "contact potential": {"bar": "missed, with an error in a change of 0.41 eV, against a bar of 0.30 and 0.82 for predicting no change", "least_change_taken_as_resolved": "0.45 eV"}}}, "warnings": ["Nothing tests how far the two crystals would react in time, or whether this interface could be grown. Other faces, endings or oxygen contents can give very different values."], "substrate": {"formula": "Nb2Se3", "space_group": "P2_1/m", "lattice_lengths_A": [6.554, 3.453, 9.237], "face": "(10-1)", "cells_in_the_ending": 1, "outer_planes_before_relaxing": "Se₂, NbSe at 0.6 Å, Nb₂ at 1.8 Å, NbSe at 3.1 Å", "on_the_relaxed_bare_face": "each element's outermost atom lies at a depth of 0.0 Å for Se and 1.0 Å for Nb", "bare_work_function_eV": 4.87}, "film": {"formula": "V2AlC", "space_group": "P6_3/mmc", "lattice_lengths_A": [2.88, 2.88, 13.097], "face": "(0001)", "cells_in_the_ending": 1, "outer_planes_before_relaxing": "V, C at 1.1 Å, V at 2.3 Å", "on_the_relaxed_bare_face": "each element's outermost atom lies at a depth of 0.0 Å for V, 1.1 Å for C and 4.4 Å for Al", "note": "The lattice lengths are the unstrained crystal's, and the bare levels the strained film's.", "bare_work_function_eV": 4.98}, "fit": "15 cells of V₂AlC(0001) on 3 of Nb₂Se₃(10-1), with [25-70] along [101], in 103.2 Å² and 180 atoms; the film is strained by +0.6% and −4.8% in the plane and +1.3% along its normal", "values": {"work_of_separation_J_per_m2": 2.49, "shortest_distance_across_A": 2.38, "contact_potential_eV": 0.12}, "standard_errors": {}, "definitions": {"work_of_separation_J_per_m2": "The energy to part the interface into two relaxed slabs, with the film still strained.", "shortest_distance_across_A": "The shortest distance between an atom of the substrate and one of the film.", "contact_potential_eV": "The film's work function less the substrate's, on the bare faces that join."}, "search": ["the learned potential PET-MAD, with D3's dispersion, relaxed 32 placings of 2 pairs of endings, and has a work of separation of 3.04 J/m² for this one", "Nb₂Se₃ ends, before relaxing and in one cell of its face, in Se₂, NbSe at 0.6 Å, Nb₂ at 1.8 Å, NbSe at 3.1 Å", "V₂AlC ends, before relaxing and in one cell of its face, in V, C at 1.1 Å, V at 2.3 Å"], "other_endings": [], "bonding": "shortest distance across 2.38 Å (V–Se, the film's atom first); contacts within 1.17 times their covalent radii and 0.7 Å of both atoms' shortest: V–Se 21.3 per nm² at 2.38–3.15 Å, V–Nb 7.8 per nm² at 2.84–3.24 Å", "structure": {"cell_A": [[0.0, 9.964, 0.0], [-10.358, 0.0, 0.0], [0.0, 0.0, 35.84]], "symbols": "Se Se Se Nb Nb Nb Nb Se Se Se Se Se Se Nb Nb Nb Nb Se Se Se Se Se Se Nb Nb Nb Nb Se Se Se Se Se Se Nb Nb Nb Nb Se Se Se Se Se Se Nb Nb Nb Nb Se Se Se Se Se Se Nb Nb Nb Nb Se Se Se Al V C V Al V C V Al V C V Al V C V Al V C V Al V C V Al V C V Al V C V Al V C V Al V C V Al V C V Al V C V Al V C V Al V C V Al V C V Al V C V Al V C V Al V C V Al V C V Al V C V Al V C V Al V C V Al V C V Al V C V Al V C V Al V C V Al V C V Al V C V Al V C V Al V C V", "substrate_atoms": 60, "positions_from_the_learned_potential_A": [[-6.04, 9.72, 6.74], [-4.32, 6.45, 6.6], [-6.04, 3.46, 7.1], [-4.31, 1.62, 7.57], [-4.31, 8.32, 8.31], [-6.04, 5.9, 8.44], [-6.04, 2.66, 9.61], [-4.31, 0.77, 9.9], [-6.04, 7.8, 10.11], [-4.31, 4.66, 10.26], [-6.06, 2.57, 12.49], [-4.36, 9.3, 12.52], [-6.05, 6.37, 13.05], [-4.34, 4.48, 13.31], [-4.36, 1.28, 14.15], [-6.02, 8.84, 14.35], [-5.96, 5.54, 15.52], [-4.29, 3.62, 15.81], [-6.0, 0.78, 16.08], [-4.39, 7.56, 16.01], [-2.58, 9.72, 6.74], [-0.86, 6.45, 6.6], [-2.58, 3.46, 7.1], [-0.86, 1.62, 7.57], [-0.86, 8.32, 8.31], [-2.59, 5.9, 8.44], [-2.59, 2.66, 9.61], [-0.86, 0.77, 9.9], [-2.59, 7.8, 10.11], [-0.86, 4.66, 10.26], [-2.58, 2.54, 12.5], [-0.86, 9.25, 12.52], [-2.59, 6.32, 13.03], [-0.84, 4.48, 13.32], [-0.81, 1.24, 14.13], [-2.61, 8.75, 14.27], [-2.61, 5.55, 15.54], [-0.86, 3.57, 15.81], [-2.57, 0.72, 15.89], [-0.9, 7.54, 16.01], [-9.49, 9.72, 6.74], [-7.77, 6.45, 6.6], [-9.49, 3.46, 7.1], [-7.76, 1.62, 7.57], [-7.77, 8.32, 8.31], [-9.5, 5.9, 8.44], [-9.49, 2.66, 9.61], [-7.77, 0.77, 9.9], [-9.49, 7.8, 10.11], [-7.76, 4.66, 10.26], [-9.47, 2.56, 12.5], [-7.76, 9.32, 12.58], [-9.49, 6.35, 13.01], [-7.78, 4.5, 13.33], [-7.74, 1.3, 14.24], [-9.5, 8.77, 14.31], [-9.6, 5.53, 15.48], [-7.79, 3.65, 15.83], [-9.49, 0.66, 16.01], [-7.82, 7.48, 16.1], [-3.53, 3.46, 29.24], [-4.7, 2.35, 27.03], [-5.17, 3.9, 25.89], [-3.56, 3.46, 24.73], [-4.74, 2.35, 22.57], [-3.57, 3.47, 20.37], [-5.17, 3.88, 19.19], [-4.71, 2.32, 18.08], [-0.76, 4.12, 29.24], [-1.93, 3.02, 27.03], [-2.41, 4.57, 25.89], [-0.8, 4.12, 24.73], [-1.98, 3.02, 22.57], [-0.81, 4.14, 20.37], [-2.39, 4.58, 19.18], [-1.92, 3.06, 18.09], [-8.36, 4.79, 29.24], [-9.53, 3.68, 27.03], [-10.0, 5.23, 25.89], [-8.4, 4.79, 24.73], [-9.58, 3.68, 22.57], [-8.39, 4.77, 20.37], [-9.99, 5.23, 19.23], [-9.55, 3.74, 18.02], [-4.22, 0.8, 29.24], [-5.39, 9.66, 27.03], [-5.86, 1.24, 25.89], [-4.26, 0.8, 24.73], [-5.44, 9.66, 22.57], [-4.27, 0.81, 20.41], [-5.87, 1.24, 19.24], [-5.4, 9.64, 18.18], [-1.45, 1.47, 29.24], [-2.63, 0.36, 27.03], [-3.1, 1.91, 25.89], [-1.49, 1.47, 24.73], [-2.67, 0.36, 22.57], [-1.51, 1.52, 20.42], [-3.11, 1.93, 19.22], [-2.6, 0.36, 18.22], [-9.05, 2.13, 29.24], [-10.22, 1.02, 27.03], [-0.33, 2.57, 25.89], [-9.09, 2.13, 24.73], [-10.27, 1.02, 22.57], [-9.09, 2.18, 20.39], [-0.34, 2.61, 19.2], [-10.2, 1.0, 18.24], [-6.29, 2.8, 29.24], [-7.46, 1.69, 27.03], [-7.93, 3.24, 25.89], [-6.33, 2.79, 24.73], [-7.51, 1.69, 22.57], [-6.33, 2.79, 20.37], [-7.94, 3.23, 19.2], [-7.47, 1.67, 18.07], [-4.91, 8.11, 29.24], [-6.08, 7.0, 27.03], [-6.55, 8.55, 25.89], [-4.95, 8.11, 24.73], [-6.13, 7.0, 22.57], [-4.95, 8.08, 20.4], [-6.56, 8.54, 19.24], [-6.07, 7.0, 18.08], [-2.14, 8.77, 29.24], [-3.32, 7.67, 27.03], [-3.79, 9.22, 25.89], [-2.18, 8.77, 24.73], [-3.36, 7.67, 22.57], [-2.2, 8.76, 20.45], [-3.79, 9.21, 19.27], [-3.29, 7.65, 18.16], [-9.74, 9.44, 29.24], [-0.55, 8.33, 27.03], [-1.02, 9.88, 25.89], [-9.78, 9.44, 24.73], [-0.6, 8.33, 22.57], [-9.75, 9.45, 20.46], [-1.03, 9.89, 19.34], [-0.56, 8.35, 18.25], [-6.98, 0.14, 29.24], [-8.15, 8.99, 27.03], [-8.62, 0.58, 25.89], [-7.02, 0.14, 24.73], [-8.2, 8.99, 22.57], [-7.02, 0.14, 20.41], [-8.61, 0.59, 19.28], [-8.18, 8.98, 18.16], [-2.84, 6.12, 29.24], [-4.01, 5.01, 27.03], [-4.48, 6.56, 25.89], [-2.87, 6.12, 24.73], [-4.05, 5.01, 22.57], [-2.87, 6.08, 20.37], [-4.46, 6.54, 19.2], [-4.02, 4.98, 18.04], [-0.07, 6.78, 29.24], [-1.24, 5.67, 27.03], [-1.71, 7.22, 25.89], [-0.11, 6.78, 24.73], [-1.29, 5.67, 22.57], [-0.1, 6.75, 20.42], [-1.7, 7.21, 19.29], [-1.2, 5.72, 18.04], [-7.67, 7.45, 29.24], [-8.84, 6.34, 27.03], [-9.31, 7.89, 25.89], [-7.71, 7.44, 24.73], [-8.89, 6.34, 22.57], [-7.68, 7.42, 20.42], [-9.3, 7.89, 19.3], [-8.83, 6.36, 18.15], [-5.6, 5.45, 29.24], [-6.77, 4.34, 27.03], [-7.24, 5.89, 25.89], [-5.64, 5.45, 24.73], [-6.82, 4.34, 22.57], [-5.62, 5.44, 20.36], [-7.22, 5.88, 19.21], [-6.77, 4.32, 18.09]], "relaxed_positions_A": [[-6.04, 9.72, 6.74], [-4.32, 6.45, 6.6], [-6.04, 3.46, 7.1], [-4.31, 1.62, 7.57], [-4.31, 8.32, 8.31], [-6.04, 5.9, 8.44], [-6.04, 2.66, 9.61], [-4.31, 0.77, 9.9], [-6.04, 7.8, 10.11], [-4.31, 4.66, 10.26], [-6.04, 2.55, 12.54], [-4.33, 9.27, 12.56], [-6.03, 6.35, 13.1], [-4.34, 4.45, 13.39], [-4.3, 1.25, 14.16], [-5.99, 8.84, 14.42], [-5.97, 5.53, 15.55], [-4.28, 3.63, 15.9], [-5.92, 0.85, 16.1], [-4.38, 7.52, 16.04], [-2.58, 9.72, 6.74], [-0.86, 6.45, 6.6], [-2.58, 3.46, 7.1], [-0.86, 1.62, 7.57], [-0.86, 8.32, 8.31], [-2.59, 5.9, 8.44], [-2.59, 2.66, 9.61], [-0.86, 0.77, 9.9], [-2.59, 7.8, 10.11], [-0.86, 4.66, 10.26], [-2.54, 2.52, 12.54], [-0.86, 9.23, 12.57], [-2.58, 6.29, 13.08], [-0.8, 4.45, 13.39], [-0.75, 1.23, 14.18], [-2.61, 8.75, 14.34], [-2.58, 5.52, 15.59], [-0.87, 3.51, 15.86], [-2.53, 0.76, 15.92], [-0.87, 7.54, 16.01], [-9.49, 9.72, 6.74], [-7.77, 6.45, 6.6], [-9.49, 3.46, 7.1], [-7.76, 1.62, 7.57], [-7.77, 8.32, 8.31], [-9.5, 5.9, 8.44], [-9.49, 2.66, 9.61], [-7.77, 0.77, 9.9], [-9.49, 7.8, 10.11], [-7.76, 4.66, 10.26], [-9.45, 2.54, 12.54], [-7.72, 9.3, 12.6], [-9.47, 6.34, 13.08], [-7.75, 4.48, 13.39], [-7.73, 1.25, 14.28], [-9.45, 8.78, 14.32], [-9.64, 5.5, 15.54], [-7.81, 3.64, 15.92], [-9.41, 0.6, 16.1], [-7.81, 7.48, 16.16], [-3.57, 3.48, 29.28], [-4.74, 2.37, 27.07], [-5.21, 3.92, 25.93], [-3.61, 3.48, 24.77], [-4.79, 2.37, 22.61], [-3.61, 3.49, 20.41], [-5.2, 3.9, 19.24], [-4.72, 2.35, 18.09], [-0.81, 4.15, 29.28], [-1.98, 3.04, 27.07], [-2.45, 4.59, 25.93], [-0.85, 4.14, 24.77], [-2.03, 3.04, 22.61], [-0.85, 4.16, 20.43], [-2.42, 4.61, 19.25], [-1.94, 3.11, 18.15], [-8.41, 4.81, 29.28], [-9.58, 3.7, 27.07], [-10.05, 5.25, 25.93], [-8.45, 4.81, 24.77], [-9.63, 3.7, 22.61], [-8.43, 4.78, 20.42], [-10.02, 5.24, 19.28], [-9.57, 3.75, 18.04], [-4.26, 0.82, 29.28], [-5.43, 9.68, 27.07], [-5.9, 1.27, 25.93], [-4.3, 0.82, 24.77], [-5.48, 9.68, 22.61], [-4.3, 0.83, 20.42], [-5.91, 1.26, 19.25], [-5.43, 9.65, 18.21], [-1.5, 1.49, 29.28], [-2.67, 0.38, 27.07], [-3.14, 1.93, 25.93], [-1.54, 1.49, 24.77], [-2.72, 0.38, 22.61], [-1.54, 1.52, 20.46], [-3.12, 1.96, 19.25], [-2.61, 0.38, 18.26], [-9.1, 2.15, 29.28], [-10.27, 1.04, 27.07], [-0.38, 2.59, 25.93], [-9.14, 2.15, 24.77], [-10.32, 1.04, 22.61], [-9.12, 2.18, 20.43], [-0.37, 2.64, 19.27], [-10.26, 1.05, 18.28], [-6.33, 2.82, 29.28], [-7.51, 1.71, 27.07], [-7.98, 3.26, 25.93], [-6.37, 2.82, 24.77], [-7.55, 1.71, 22.61], [-6.38, 2.8, 20.39], [-7.97, 3.24, 19.22], [-7.52, 1.69, 18.02], [-4.95, 8.13, 29.28], [-6.12, 7.02, 27.07], [-6.6, 8.57, 25.93], [-4.99, 8.13, 24.77], [-6.17, 7.02, 22.61], [-4.99, 8.11, 20.44], [-6.6, 8.56, 19.29], [-6.09, 7.01, 18.12], [-2.19, 8.8, 29.28], [-3.36, 7.69, 27.07], [-3.83, 9.24, 25.93], [-2.23, 8.79, 24.77], [-3.41, 7.69, 22.61], [-2.23, 8.78, 20.48], [-3.82, 9.24, 19.31], [-3.31, 7.7, 18.2], [-9.79, 9.46, 29.28], [-0.6, 8.35, 27.07], [-1.07, 9.9, 25.93], [-9.83, 9.46, 24.77], [-0.65, 8.35, 22.61], [-9.8, 9.47, 20.49], [-1.05, 9.91, 19.38], [-0.57, 8.36, 18.28], [-7.03, 0.16, 29.28], [-8.2, 9.01, 27.07], [-8.67, 0.6, 25.93], [-7.06, 0.16, 24.77], [-8.24, 9.01, 22.61], [-7.06, 0.17, 20.43], [-8.65, 0.62, 19.3], [-8.2, 9.01, 18.21], [-2.88, 6.14, 29.28], [-4.05, 5.03, 27.07], [-4.52, 6.58, 25.93], [-2.92, 6.14, 24.77], [-4.1, 5.03, 22.61], [-2.91, 6.13, 20.43], [-4.49, 6.56, 19.26], [-4.03, 5.01, 18.1], [-0.12, 6.8, 29.28], [-1.29, 5.69, 27.07], [-1.76, 7.24, 25.93], [-0.16, 6.8, 24.77], [-1.34, 5.69, 22.61], [-0.14, 6.78, 20.46], [-1.72, 7.23, 19.31], [-1.21, 5.73, 18.07], [-7.72, 7.47, 29.28], [-8.89, 6.36, 27.07], [-9.36, 7.91, 25.93], [-7.75, 7.47, 24.77], [-8.94, 6.36, 22.61], [-7.72, 7.45, 20.47], [-9.33, 7.9, 19.34], [-8.84, 6.36, 18.21], [-5.64, 5.47, 29.28], [-6.82, 4.36, 27.07], [-7.29, 5.92, 25.93], [-5.68, 5.47, 24.77], [-6.86, 4.36, 22.61], [-5.66, 5.46, 20.41], [-7.25, 5.9, 19.28], [-6.79, 4.35, 18.14]], "largest_force_eV_per_A": 0.052}, "run_times": ["structure search with the learned potential PET-MAD and D3 (180 atoms): 234 s on 16 vCPUs (AMD EPYC).", "r²SCAN+rVV10 relaxation of a slab in our DFT code, 3 runs (60 to 180 atoms): 137 to 733 s each on 16 vCPUs (Intel Xeon).", "r²SCAN+rVV10 single point of a slab in our DFT code (180 atoms): 198 s on 60 vCPUs (AMD EPYC).", "r²SCAN+rVV10 single point of a slab in our DFT code, 2 runs (60 to 120 atoms): 70 to 140 s each on 16 vCPUs (Intel Xeon)."]}